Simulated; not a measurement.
{"formula": "BaCa3Pd", "space_group": "Pm-3m", "property": "magnetic ground state among collinear orders", "method": {"name": "r²SCAN", "program": "dft", "known_error": "On metals with no moment on V to Ni or in an f shell in our tests, it told rightly whether a magnet has a net moment or is an antiferromagnet in 4 of 7, gave moments to 7 of 18 that have no magnetic order, and made weak magnets' moments several times too large. Its competing phases and elements may have used any of our builds. Put on one zero, their energies agreed within 0.13 meV per atom in nine of ten, but about one magnetic run in fifty ended in another state."}, "notes": ["The moments are spins alone, and a site's is that within a sphere whose radius is about 0.4 of its atom's shortest bond.", "r²SCAN can give a metal moments that are too large, or that the real one lacks, and can choose the wrong order."], "caution": "Some of these results are doubtful; see the notes after them.", "structure": {"cell": {"a": 5.804}, "sites": [["Ba", "1a", 0, 0, 0], ["Ca", "3c", 0, 0.5, 0.5], ["Pd", "1b", 0.5, 0.5, 0.5]], "relaxed_in": "r²SCAN", "starting_structure": "a calculated one from the Alexandria database"}, "values": {"magnetic_order": "ferromagnetic", "kind_of_order_is_decided_in_this_method": true, "net_moment_μB_per_formula_unit": 0.51, "magnetisation_T": 0.031, "site_moments_μB": {"Ba": 0.16, "Pd": 0.08}, "spin_polarisation_at_fermi_level_percent": -47, "list_of_orders": [{"order": "parallel spins", "energy_meV_per_magnetic_atom": 0}, {"order": "no moments", "energy_meV_per_magnetic_atom": 48}]}, "ground_state": {"method": "r²SCAN", "program": "dft", "energy_above_hull_meV_per_atom": 21}, "notes_on_the_results": {"notes": ["By their coarse meshes of k-points, the list's energies can be several meV off.", "The polarisation is averaged over about 0.1 eV, and is negative since it favours the minority spin.", "This is the lowest state found from four collinear starts. The list's distances and energies, per Ba, are from rougher runs with fewer k-points, on the structure relaxed from parallel spins. With the two compared states relaxed and with the full k-points, the best other state lies 52 meV per Ba higher."]}}